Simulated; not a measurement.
{"material": "amorphous B₆₀N₃₀C₁₀ at 2.279 g/cm³", "family": "covalent amorphous films", "design": {"base": "B", "second": "N", "second_percent": 30, "third": "C", "third_percent": 10, "fourth": null, "fourth_percent": 0, "packing": 71}, "nominal_atomic_percent": {"B": 60.0, "C": 10.0, "N": 30.0}, "method": "One cell of this glass, which learned potentials quenched from the melt and DFT then relaxed. One cell's values scatter about the glass's. Springs hindered gas molecules from forming while it was hot, and where there is Si they also hinder any O from bonding to C or H. The density is an input. So fast a quench leaves far more dangling bonds than a real film has, and the composition may really crystallise or unmix. VASP then calculated the cells in r²SCAN+rVV10 at one k-point, without spin. A cell counts as relaxed if no force is over 0.15 eV/Å. A learned potential proposes how the ions follow a strain or a field, and directions in which it slides are pinned. That can leave one cell's modulus a fifth too high. The moduli are Voigt's averages, an upper bound. Neighbours are counted within 0.4 Å of the sum of their covalent radii but not across four-membered rings, and their means are over the atoms other than hydrogen. The mean bond length averages each kind of bond's median, and leaves out bonds to hydrogen. The formation energy is from the elements' crystals and molecules, whose runs had their own cutoff and k-meshes, with no correction. The electrons' responses are plain r²SCAN's. The spectrum is of independent electrons on a finer mesh, with the empty bands raised by HSE06's shift. The index is at 633 nm, from ε∞ in a finite field, with that spectrum's dispersion. A defect's absorption can pull a cell's index below √ε∞.", "check_against_measurements": {"summary": "Against measurements on deposited films, at their measured densities, this method's mean error, and its root-mean-square error in a change, were: Young's modulus 15% high and 31% (9 cases, and 4 with no value); index 31% high and 76% (10 cases, and 7 with no value); dielectric constant κ 4% low and 23% (13 cases, and 1 with no value). Over amorphous materials of all sorts, they were 1% high and 2% for 50 bond lengths, and 1% high and 13% for 53 coordination numbers. The index did no better than predicting no change. No formation energy or thermal conductivity was compared.", "properties": {"Young's modulus": {"bar": "missed, with an error in a change of 31%, against a bar of 22% and 143% for predicting no change", "least_change_taken_as_resolved": "37%"}, "dielectric constant κ": {"bar": "missed, with an error in a change of 23%, against a bar of 15% and 40% for predicting no change", "least_change_taken_as_resolved": "27%"}, "mean bond length": {"bar": "missed, with an error in a change of 2.7% among films, against a bar of 2% and 22% for predicting no change", "least_change_taken_as_resolved": "4%"}, "mean coordination number": {"bar": "missed, with an error in a change of 13% (15% among films), against a bar of 10% and 69% for predicting no change", "least_change_taken_as_resolved": "17%"}}, "failed": {"refractive index": "an error in a change of 76%, against a bar of 3.5% and 18% for predicting no change"}}, "atoms_in_the_cell": {"B": 60, "C": 10, "N": 30}, "density_g_per_cm3": 2.279, "youngs_modulus_gpa": 234.789, "mean_coordination": 3.56, "mean_bond_length_angstrom": 1.57, "formation_energy_ev_per_atom": -0.414, "pressure_gpa": 1.33, "bulk_modulus_gpa": 154.095, "shear_modulus_gpa": 94.213, "failures": [], "structure_from_the_learned_potential": {"cubic_cell_side_angstrom": 9.533, "positions_angstrom": {"B": [[0.964, 6.364, 0.104], [4.714, 2.085, 3.469], [2.626, 6.136, 4.97], [3.541, 1.884, 6.697], [1.549, 3.044, 5.808], [1.353, 8.077, 5.56], [4.802, 0.085, 9.102], [6.33, 5.871, 8.374], [9.059, 9.179, 3.897], [6.268, 9.498, 3.244], [1.417, 4.201, 1.097], [2.728, 2.655, 8.18], [3.416, 4.13, 2.746], [6.042, 1.691, 1.396], [5.139, 7.377, 0.716], [0.817, 0.509, 7.52], [0.835, 8.32, 8.188], [8.215, 5.978, 0.303], [6.49, 0.318, 6.774], [0.911, 1.328, 0.239], [3.757, 2.727, 1.24], [1.718, 1.77, 7.031], [5.303, 1.848, 8.82], [7.312, 6.014, 6.352], [6.617, 5.759, 3.273], [2.986, 6.645, 2.672], [8.313, 0.044, 9.12], [7.835, 9.467, 1.307], [3.224, 2.989, 5.312], [1.562, 3.58, 7.455], [4.64, 4.112, 8.564], [9.378, 3.692, 0.684], [3.277, 5.899, 0.838], [5.18, 0.292, 5.77], [6.08, 7.488, 3.489], [9.209, 4.307, 6.166], [8.95, 2.121, 4.845], [6.985, 8.198, 8.907], [8.549, 8.339, 6.876], [0.804, 7.035, 3.38], [2.211, 1.827, 1.921], [9.353, 7.371, 2.088], [7.573, 8.333, 3.426], [8.031, 1.634, 0.068], [6.582, 1.176, 5.123], [3.164, 3.71, 6.825], [4.87, 4.571, 4.328], [8.552, 7.233, 4.814], [3.223, 8.317, 0.802], [5.393, 6.414, 2.18], [4.771, 5.601, 6.514], [4.756, 7.302, 4.554], [4.011, 8.783, 4.93], [1.22, 6.089, 7.188], [7.149, 3.813, 4.96], [6.898, 3.867, 0.093], [2.513, 9.052, 3.161], [2.739, 1.331, 0.351], [1.691, 0.86, 4.433], [5.004, 1.086, 7.314]], "C": [[2.365, 3.364, 1.991], [2.346, 1.746, 5.518], [4.004, 5.518, 2.168], [6.667, 2.322, 0.095], [5.299, 0.823, 4.199], [7.537, 9.134, 7.726], [7.651, 6.764, 3.699], [3.978, 2.766, 9.217], [0.438, 0.07, 8.969], [4.205, 5.852, 5.05]], "N": [[2.803, 8.046, 2.175], [2.004, 6.288, 3.669], [7.278, 6.707, 9.058], [9.306, 2.243, 0.433], [7.477, 2.332, 4.927], [7.833, 4.703, 5.898], [4.041, 3.316, 4.079], [0.088, 0.895, 4.41], [5.868, 4.676, 9.027], [6.26, 4.516, 3.996], [4.086, 4.691, 7.37], [5.679, 8.511, 9.453], [0.517, 8.778, 6.746], [0.314, 7.917, 4.444], [8.644, 8.698, 2.304], [1.941, 5.44, 0.605], [3.785, 7.094, 0.215], [0.598, 4.737, 7.255], [1.123, 6.961, 8.355], [6.007, 6.155, 6.989], [4.879, 2.239, 2.061], [2.456, 8.926, 4.711], [9.333, 6.698, 0.853], [0.201, 3.27, 5.307], [3.453, 0.062, 0.142], [1.815, 6.697, 6.034], [2.21, 0.877, 2.983], [6.706, 0.559, 1.986], [8.26, 7.109, 6.211], [8.165, 4.504, 0.439]]}}, "structure_relaxed_by_dft": {"cubic_cell_side_angstrom": 9.533, "positions_angstrom": {"B": [[1.045, 6.276, 0.093], [4.803, 2.136, 3.483], [2.588, 6.127, 4.954], [3.56, 1.825, 6.649], [1.541, 2.997, 5.831], [1.316, 8.045, 5.585], [4.719, 9.497, 8.873], [6.336, 5.903, 8.38], [8.952, 9.217, 4.217], [6.222, 0.018, 3.275], [1.444, 4.185, 1.124], [2.805, 2.64, 8.115], [3.439, 4.115, 2.74], [6.066, 1.697, 1.419], [5.136, 7.416, 0.66], [0.836, 0.49, 7.531], [0.871, 8.306, 8.268], [8.23, 5.963, 0.264], [6.649, 0.545, 6.743], [0.892, 1.321, 0.292], [3.758, 2.673, 1.228], [1.759, 1.742, 7.017], [5.389, 1.961, 8.721], [7.346, 6.004, 6.386], [6.588, 5.851, 3.398], [2.926, 6.647, 2.618], [8.296, 0.061, 9.077], [7.65, 9.235, 1.182], [3.265, 3.009, 5.275], [1.617, 3.54, 7.437], [4.64, 4.145, 8.58], [9.371, 3.692, 0.702], [3.322, 5.868, 0.821], [4.687, 0.415, 5.802], [6.042, 7.546, 3.598], [9.268, 4.324, 6.142], [9.014, 2.206, 4.794], [7.029, 8.259, 8.877], [8.613, 8.328, 6.955], [0.76, 7.102, 3.379], [2.254, 1.822, 1.886], [9.334, 7.349, 2.002], [7.593, 8.418, 3.434], [8.047, 1.636, 0.017], [6.717, 1.325, 5.196], [3.275, 3.686, 6.763], [4.845, 4.614, 4.288], [8.544, 7.174, 5.008], [3.203, 8.312, 0.729], [5.345, 6.46, 2.178], [4.777, 5.609, 6.515], [4.619, 7.277, 4.608], [3.808, 8.708, 5.113], [1.251, 6.079, 7.207], [7.222, 3.879, 4.901], [6.879, 3.869, 0.104], [2.432, 9.023, 3.091], [2.817, 1.34, 0.341], [1.703, 0.833, 4.425], [5.062, 0.971, 7.373]], "C": [[2.392, 3.347, 1.986], [2.382, 1.751, 5.467], [4.015, 5.539, 2.195], [6.662, 2.319, 0.097], [5.404, 0.957, 4.33], [7.532, 9.15, 7.66], [7.471, 6.903, 3.99], [4.03, 2.761, 9.182], [0.481, 0.067, 9.009], [4.177, 5.837, 5.047]], "N": [[2.765, 8.036, 2.108], [1.969, 6.327, 3.637], [7.3, 6.73, 9.046], [9.303, 2.262, 0.434], [7.578, 2.449, 4.81], [7.886, 4.721, 5.885], [4.052, 3.368, 4.042], [0.098, 0.899, 4.48], [5.856, 4.716, 9.054], [6.264, 4.586, 4.002], [4.095, 4.706, 7.373], [5.648, 8.514, 9.357], [0.555, 8.761, 6.797], [0.225, 7.89, 4.528], [8.309, 8.371, 2.103], [2.023, 5.361, 0.55], [3.788, 7.082, 0.195], [0.653, 4.706, 7.259], [1.175, 6.949, 8.378], [6.025, 6.149, 6.968], [4.916, 2.247, 2.075], [2.362, 8.893, 4.655], [9.406, 6.557, 0.85], [0.279, 3.333, 5.233], [3.443, 0.049, 0.054], [1.821, 6.679, 6.037], [2.157, 0.842, 2.938], [6.626, 0.492, 1.963], [8.377, 7.034, 6.395], [8.157, 4.49, 0.416]]}}, "run_times": ["melt and quenches on learned NEPs in LAMMPS, and an anneal on PET-MAD-S 1.6, 6 runs (100 atoms): 4,791 to 4,851 s each on 4 vCPUs (AMD EPYC).", "r²SCAN+rVV10 relaxation in VASP, 6 runs (100 atoms): 427 to 2,133 s each on 16 vCPUs (AMD EPYC, Intel Xeon).", "r²SCAN response to a field in VASP, 3 runs (100 atoms): 792 to 1,108 s each on 16 vCPUs (AMD EPYC).", "r²SCAN+rVV10 force constants in VASP, 3 runs (100 atoms): 426 to 646 s each on 16 vCPUs (AMD EPYC, Intel Xeon).", "r²SCAN+rVV10 elastic constants in VASP, 5 runs (100 atoms): 464 to 1,351 s each on 16 vCPUs (AMD EPYC, Intel Xeon).", "HSE06 levels in VASP, 4 runs (100 atoms): 48 to 287 s each on 16 vCPUs (AMD EPYC).", "r²SCAN optical spectrum in VASP, 4 runs (100 atoms): 178 to 288 s each on 16 vCPUs (AMD EPYC, Intel Xeon).", "r²SCAN response to a field in VASP, with no result: 50 s on 16 vCPUs (Intel Xeon).", "r²SCAN+rVV10 elastic constants in VASP, with no result: 277 s on 16 vCPUs (AMD EPYC)."]}